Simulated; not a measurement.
{"formula": "ScInS3", "space_group": "Cmc2_1", "property": "shifts of the vibrations at Γ with pressure", "method": {"name": "harmonic modes at Γ, from force constants by displacements in r²SCAN+rVV10, in cells with 2% less and more volume, with the shape and atoms relaxed", "program": "The DFT code, with our own scripts for the modes and their slopes", "known_error": "In our tests on 14 insulators without moments, half of 62 measured slopes, all under 10 cm⁻¹ per GPa, were met within 0.4, and nine in ten within 1.1."}, "notes": ["A Grüneisen parameter is −d ln ν/d ln V, and a slope is that times the frequency over the bulk modulus, both at zero pressure and 0 K.", "Under 50 cm⁻¹ neither a Grüneisen parameter nor a slope counts as a value, since a small error in the forces can change them much.", "In our tests, two codes' Grüneisen parameters differed by up to 0.15 for lines above 170 cm⁻¹, and mostly by up to 0.4 for those from 90 to 150, and none under 90 was compared. For a line near 90 cm⁻¹ that pressure softens fast, they were −5.9 and −4.4.", "Polar modes are taken at their transverse frequencies.", "The remaining notes are on the crystal's structure and ground state.", "The gap in r²SCAN+rVV10 is typically 20 to 30% too narrow, by our tests."], "values": {"highest_mode_slope_cm-1_per_GPa": 6.2, "highest_mode_gruneisen_parameter": 0.59, "least_gruneisen_parameter_of_modes_from_50_cm-1": -0.2, "modes": [{"frequency_cm-1": 46, "symmetry": "A1", "allowed_in": "Raman and infrared", "gruneisen_parameter": null, "slope_cm-1_per_GPa": null, "kinetic_energy_and_motion": "In 76%, S 22%"}, {"frequency_cm-1": 48, "symmetry": "A2", "allowed_in": "Raman", "gruneisen_parameter": null, "slope_cm-1_per_GPa": null, "kinetic_energy_and_motion": "In 71%, S 23%"}, {"frequency_cm-1": 58, "symmetry": "B2", "allowed_in": "Raman and infrared", "gruneisen_parameter": 1.0, "slope_cm-1_per_GPa": 1.7, "kinetic_energy_and_motion": "In 61%, S 32%"}, {"frequency_cm-1": 87, "symmetry": "B1", "allowed_in": "Raman and infrared", "gruneisen_parameter": 0.0, "slope_cm-1_per_GPa": 0.1, "kinetic_energy_and_motion": "In 39%, S 32%, Sc 29%"}, {"frequency_cm-1": 88, "symmetry": "B2", "allowed_in": "Raman and infrared", "gruneisen_parameter": -0.1, "slope_cm-1_per_GPa": -0.3, "kinetic_energy_and_motion": "In 41%, S 33%, Sc 26%"}, {"frequency_cm-1": 95, "symmetry": "A2", "allowed_in": "Raman", "gruneisen_parameter": -0.2, "slope_cm-1_per_GPa": -0.4, "kinetic_energy_and_motion": "Sc 49%, S 38%"}, {"frequency_cm-1": 124, "symmetry": "A1", "allowed_in": "Raman and infrared", "gruneisen_parameter": 0.3, "slope_cm-1_per_GPa": 1.1, "kinetic_energy_and_motion": "S 60%, Sc 21%, In 19%"}, {"frequency_cm-1": 144, "symmetry": "A1", "allowed_in": "Raman and infrared", "gruneisen_parameter": 1.5, "slope_cm-1_per_GPa": 6.4, "kinetic_energy_and_motion": "Sc 49%, S 45%"}, {"frequency_cm-1": 182, "symmetry": "B2", "allowed_in": "Raman and infrared", "gruneisen_parameter": 1.09, "slope_cm-1_per_GPa": 5.7, "kinetic_energy_and_motion": "S 82%, Sc 17%"}, {"frequency_cm-1": 190, "symmetry": "B1", "allowed_in": "Raman and infrared", "gruneisen_parameter": 0.9, "slope_cm-1_per_GPa": 4.9, "kinetic_energy_and_motion": "S 86%; stretches Sc–S"}, {"frequency_cm-1": 192, "symmetry": "A2", "allowed_in": "Raman", "gruneisen_parameter": 0.94, "slope_cm-1_per_GPa": 5.1, "kinetic_energy_and_motion": "S 95%; stretches Sc–S"}, {"frequency_cm-1": 206, "symmetry": "A1", "allowed_in": "Raman and infrared", "gruneisen_parameter": 0.71, "slope_cm-1_per_GPa": 4.2, "kinetic_energy_and_motion": "S 85%"}, {"frequency_cm-1": 228, "symmetry": "A1", "allowed_in": "Raman and infrared", "gruneisen_parameter": 0.28, "slope_cm-1_per_GPa": 1.8, "kinetic_energy_and_motion": "S 60%, Sc 35%"}, {"frequency_cm-1": 240, "symmetry": "B2", "allowed_in": "Raman and infrared", "gruneisen_parameter": 0.39, "slope_cm-1_per_GPa": 2.7, "kinetic_energy_and_motion": "S 77%"}, {"frequency_cm-1": 249, "symmetry": "B2", "allowed_in": "Raman and infrared", "gruneisen_parameter": 0.65, "slope_cm-1_per_GPa": 4.7, "kinetic_energy_and_motion": "S 76%, Sc 18%"}, {"frequency_cm-1": 251, "symmetry": "B1", "allowed_in": "Raman and infrared", "gruneisen_parameter": 0.81, "slope_cm-1_per_GPa": 5.8, "kinetic_energy_and_motion": "S 60%, Sc 39%; stretches Sc–S"}, {"frequency_cm-1": 253, "symmetry": "A2", "allowed_in": "Raman", "gruneisen_parameter": 0.91, "slope_cm-1_per_GPa": 6.6, "kinetic_energy_and_motion": "S 60%, Sc 39%; stretches Sc–S"}, {"frequency_cm-1": 262, "symmetry": "A1", "allowed_in": "Raman and infrared", "gruneisen_parameter": 0.84, "slope_cm-1_per_GPa": 6.3, "kinetic_energy_and_motion": "S 57%, Sc 22%, In 21%; stretches Sc–S"}, {"frequency_cm-1": 264, "symmetry": "B2", "allowed_in": "Raman and infrared", "gruneisen_parameter": 0.51, "slope_cm-1_per_GPa": 3.9, "kinetic_energy_and_motion": "Sc 64%, S 30%"}, {"frequency_cm-1": 306, "symmetry": "B2", "allowed_in": "Raman and infrared", "gruneisen_parameter": 0.61, "slope_cm-1_per_GPa": 5.3, "kinetic_energy_and_motion": "S 66%, In 20%; stretches In–S"}, {"frequency_cm-1": 307, "symmetry": "A1", "allowed_in": "Raman and infrared", "gruneisen_parameter": 0.55, "slope_cm-1_per_GPa": 4.8, "kinetic_energy_and_motion": "S 83%; stretches In–S"}, {"frequency_cm-1": 315, "symmetry": "A2", "allowed_in": "Raman", "gruneisen_parameter": 0.48, "slope_cm-1_per_GPa": 4.3, "kinetic_energy_and_motion": "S 84%, In 16%; stretches In–S"}, {"frequency_cm-1": 317, "symmetry": "B1", "allowed_in": "Raman and infrared", "gruneisen_parameter": 0.53, "slope_cm-1_per_GPa": 4.8, "kinetic_energy_and_motion": "S 84%, In 15%; stretches In–S"}, {"frequency_cm-1": 321, "symmetry": "A1", "allowed_in": "Raman and infrared", "gruneisen_parameter": 0.56, "slope_cm-1_per_GPa": 5.2, "kinetic_energy_and_motion": "S 68%, Sc 23%; stretches Sc–S"}, {"frequency_cm-1": 336, "symmetry": "B2", "allowed_in": "Raman and infrared", "gruneisen_parameter": 0.53, "slope_cm-1_per_GPa": 5.1, "kinetic_energy_and_motion": "S 76%, Sc 23%; stretches Sc–S"}, {"frequency_cm-1": 368, "symmetry": "B2", "allowed_in": "Raman and infrared", "gruneisen_parameter": 0.55, "slope_cm-1_per_GPa": 5.8, "kinetic_energy_and_motion": "S 91%; stretches In–S and Sc–S"}, {"frequency_cm-1": 372, "symmetry": "A1", "allowed_in": "Raman and infrared", "gruneisen_parameter": 0.59, "slope_cm-1_per_GPa": 6.2, "kinetic_energy_and_motion": "S 82%; stretches In–S and Sc–S"}], "bulk_modulus_GPa": 35, "percent_change_of_axes_for_1_percent_of_volume": {"a": 0.15, "b": 0.7, "c": 0.16}}, "structure": {"cell": {"a": 3.87, "b": 19.009, "c": 6.332}, "sites": [["Sc", "4a", 0, 0.1698, 0], ["In", "4a", 0, 0.3897, 0.0615], ["S", "4a", 0, 0.0602, 0.7466], ["S", "4a", 0, 0.2738, 0.2669], ["S", "4a", 0, 0.3924, 0.682]], "relaxed_in": "r²SCAN+rVV10", "starting_structure": "a calculated one from the Alexandria database"}, "ground_state": {"method": "r²SCAN+rVV10", "program": "dft", "energy_above_hull_meV_per_atom": 52, "magnetic_order": "none"}, "notes_on_the_results": {"notes": ["A separate calculation of its harmonic spectrum, by frozen waves, found no imaginary mode at its own wavevectors."]}, "run_times": {"this_property": ["r²SCAN+rVV10 relaxation in a fixed cell, 8 runs (10 atoms, 200 k-points): from 13 s (2 steps) to 23 s (6 steps) on 16 vCPUs (AMD EPYC), summing to 2.2 min.", "r²SCAN+rVV10 finite-difference Γ-point phonons with their ground state, 3 runs (10 atoms, 60 k-points): 26 to 84 s each on 16 vCPUs, summing to 2.9 min.", "Together these used 82 vCPU-minutes."]}}